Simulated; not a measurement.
{"formula": "NbMnB", "space_group": "Pmma", "property": "Bader charges", "method": {"name": "r²SCAN, with Bader's analysis of the density", "program": "our DFT code", "known_error": "In our tests on over 100 crystals, our DFT code's and VASP's mean charges of an element differed by 0.01 e in the median, and by about 0.3 e at most, in perchlorates, where our DFT code's match a calculation with all the electrons."}, "notes": ["Sites are numbered by element in the order of the structure's list, and are given only where an element's atoms differ by 0.05 e or more.", "A Bader charge is not an oxidation state: in a salt it's usually smaller, and in an alloy it also counts how the atoms share the space.", "Our own script averages the atoms' charges, and gives any maximum of the density on a bond between two like atoms of a non-metal or metalloid to those atoms.", "Electrons between the atoms, as in an electride, count as an atom's unless the density has a maximum there.", "The remaining notes are on the crystal's structure and ground state.", "r²SCAN can give a metal moments that are too large, or that the real one lacks, and can choose the wrong order."], "structure": {"cell": {"a": 10.404, "b": 3.235, "c": 6.136}, "sites": [["Nb", "2e", 0.25, 0, 0.1397], ["Nb", "4i", 0.0477, 0, 0.7674], ["Mn", "2f", 0.25, 0.5, 0.7902], ["Mn", "4j", 0.1259, 0.5, 0.429], ["B", "2e", 0.25, 0, 0.5534], ["B", "4j", 0.0862, 0.5, 0.048]], "relaxed_in": "r²SCAN", "starting_structure": "a calculated one from the Alexandria database"}, "values": {"mean_charges_e": {"Nb": 1.18, "Mn": 0.04, "B": -1.22}, "charges_of_unlike_sites_e": {"Nb1": 1.22, "Nb2": 1.17, "B1": -1.17, "B2": -1.25}, "mean_basin_volumes_Å3": {"Nb": 12.7, "Mn": 11.5, "B": 10.2}}, "ground_state": {"method": "r²SCAN", "program": "our DFT code", "energy_above_hull_meV_per_atom": 76, "magnetic_order": "ferrimagnetic"}, "notes_on_the_results": {"notes": ["The remaining notes are on the crystal's structure and ground state.", "Another structure of this formula, one built by analogy with a form of NbFeB, in space group P-62m, lies 8 meV per atom below the crystal."]}, "run_times": {"this_property": ["Our DFT code, r²SCAN single point with Bader charges (18 atoms, 416 k-points, spin-polarised): 62 s on 16 vCPUs (AMD EPYC)."]}}